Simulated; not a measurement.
{"formula": "C10H14N2O4Se", "space_group": "P2_1", "property": "band gap", "method": {"name": "HSE06, without phonons or spin–orbit coupling, but for the values that name the coupling", "program": "dft", "known_error": "In our tests on crystals of molecules or rare-gas atoms, HSE06's gap was 2 to 4.6 eV narrower than our G₀W₀'s and 3.8 narrower than one measured band gap, though 0.3 above one edge of absorption."}, "notes": ["Coordinates of k are in the reciprocal axes of the conventional cell."], "values": {"band_gap_eV": 4.03, "gap_type": "indirect", "valence_top_at": "zone-boundary point k = (0.5, 0, 0)", "conduction_bottom_at": "zone-boundary point k = (0.5, 0.5, −0.5)", "least_direct_gap_eV": 4.09, "least_direct_gap_at": "zone-boundary point k = (0.5, 0.5, 0)", "band_gap_with_spin_orbit_eV": 4.03}, "structure": {"cell": {"a": 9.231, "b": 5.055, "c": 11.83, "beta": 90.4}, "sites": [["C", "2a", 0.0093, 0, 0.2292], ["C", "2a", 0.0873, 0.7765, 0.3982], ["C", "2a", 0.1255, 0.1642, 0.2274], ["C", "2a", 0.1542, 0.3569, 0.1344], ["C", "2a", 0.1472, 0.162, 0.6814], ["C", "2a", 0.2283, 0.1454, 0.3193], ["C", "2a", 0.27, 0.3244, 0.6314], ["C", "2a", 0.4101, 0.1785, 0.6526], ["C", "2a", 0.4227, 0.1223, 0.7796], ["C", "2a", 0.486, 0.3547, 0.8431], ["H", "2a", 0.0634, 0.3646, 0.0749], ["H", "2a", 0.0741, 0.5051, 0.8358], ["H", "2a", 0.1216, -0.0115, 0.6307], ["H", "2a", 0.1739, 0.5554, 0.1676], ["H", "2a", 0.2507, 0.3011, 0.0867], ["H", "2a", 0.2512, 0.3585, 0.5416], ["H", "2a", 0.2767, 0.9259, 0.4614], ["H", "2a", 0.2738, 0.5189, 0.6719], ["H", "2a", 0.4036, 0.8884, 0.1878], ["H", "2a", 0.4217, 0.5335, 0.8275], ["H", "2a", 0.4898, 0.9478, 0.7939], ["H", "2a", 0.4991, 0.8514, 0.6003], ["H", "2a", 0.5026, 0.3007, 0.627], ["H", "2a", 0.4975, 0.4708, 0.9989], ["O", "2a", 0.0724, 0.6115, 0.4719], ["O", "2a", 0.3341, 0.2938, 0.3308], ["O", "2a", 0.4066, 0.9416, 0.5873], ["O", "2a", 0.49, 0.299, 0.9607], ["N", "2a", 0.012, 0.312, 0.6896], ["N", "2a", 0.2049, 0.9434, 0.3951], ["Se", "2a", 0.2242, 0.0354, 0.8298]], "relaxed_in": "r²SCAN+rVV10", "starting_structure": "a measured one from the Crystallography Open Database"}, "ground_state": {"method": "r²SCAN+rVV10", "program": "dft", "energy_above_hull_meV_per_atom": 175, "band_gap_eV": 3.13, "magnetic_order": "none"}, "notes_on_the_results": {"notes": ["Spin–orbit coupling doesn't change the gap in r²SCAN on this structure, and so is taken not to change HSE06's.", "The remaining notes are on the crystal's structure and ground state.", "Its volume ends 6% smaller than in the measured structure from which it began. The calculation leaves out thermal and zero-point expansion."]}, "run_times": {"this_property": ["HSE06 single point with band energies (62 atoms, 8 k-points, bands at 4 k-points): 50 s on 16 vCPUs (Intel Xeon).", "r²SCAN single point, 2 runs (62 atoms): 18 s (24 k-points) and 32 s (72 k-points) on 16 vCPUs (Intel Xeon).", "r²SCAN single point with band energies, 2 runs (62 atoms, 24 k-points): 28 s (bands at 26 k-points) and 40 s (bands at 57 k-points) on 16 vCPUs (Intel Xeon).", "r²SCAN+SOC single point with band energies (62 atoms, 24 k-points, with a search for the band edges over many further k-points): 3.4 min on 16 vCPUs (Intel Xeon).", "Together these used 99 vCPU-minutes.", "Of these, the runs added for a study of the band edges with spin–orbit coupling (methods run: r²SCAN, r²SCAN+SOC) used 86 vCPU-minutes.", "A calculation may also rest on runs that weren't added for it."]}}